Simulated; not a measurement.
{"material": "amorphous Ga₀.₉Hf₀.₁O₁.₃₃N₀.₁₅ on Ge", "family": "amorphous insulators on silicon, germanium and other cubic channels", "design": {"channel": "Ge", "host": "Ga", "guest": "Hf", "share": 0.1, "nitrogen": 0.1}, "what": "one periodic stack of amorphous Ga₀.₉Hf₀.₁O₁.₃₃N₀.₁₅ and Ge(001), with two interfaces", "formula": "Ga54Hf6Ge88N10O94", "method": "A stack is periodic, with two abrupt interfaces on Ge(001), and has no native oxide, interlayer, hydrogen or fixed charge. The insulator has just enough extra anions to take the electrons of the faces' cut bonds. The insulator was melted and quenched between the faces by the learned potential PET-MAD, with every mass set to 25 u, under restraints that keep the channel whole, its back bonds free of anions, the anions apart and the film unpolarised. Then r²SCAN relaxed it for up to about eight steps at one k-point, with the channel's inner planes held, and lined up the two sides by the potentials at their atoms. The insulator's edges are medians over 6 cells of the glass alone, which PET-MAD quenched and r²SCAN relaxed. They are from PBE0 with 1/ε∞ of exact exchange, in one snapshot of PET-MAD's zero-point and 300 K vibrations. The channel's edges are HSE06's at r²SCAN's lattice, with the valence edge raised as spin–orbit coupling raises r²SCAN's. The code is our DFT code, but for the channel's lattice and spin–orbit shift and the glass's ε∞, which are VASP's.", "check_against_measurements": {"summary": "This method failed its check, against internal photoemission from one group on 12 channels and photoemission from seven groups on silicon. Between channels, a change in the insulator's conduction edge over the channel's valence edge was 0.68 eV off (root mean square), where 0.5 was allowed and predicting no change gives 0.70. A change of insulator was 0.69 eV off for electrons, against 0.64, and 0.87 for holes, against 0.92. Without silica, both were about twice as far off as predicting no change. Against internal photoemission, the conduction edges of insulators other than silica lay 0.5 eV too low on silicon, on average, and 0.5 eV too high on germanium. Barriers for holes were 0.7 eV too high on average, and Al₂O₃'s and HfO₂'s on silicon 0.9 to 2.3 eV too high. Nine of the alloy channels weren't compared, SiGe among them. The channel's gap, which the barrier for electrons subtracts, is unchecked, as are the density, the permittivity and the bonds.", "properties": {}}, "caveats": ["The potential feels no long-range field, and it sets where the ions near the interface end up, and so the interface's dipole. Melting eight pairs again in r²SCAN moved their mean barriers by up to 0.7 eV, and the standard errors leave that out.", "A stack has a gap if r²SCAN gives it over 0.3 eV at its one k-point. The others are averaged in, and the mean is unsound if they are the majority.", "By our own rule, a cell is partly crystallised if its cations' strongest Bragg peak is over half a perfect crystal's. Glassy ones have 0.15 to 0.4 of it, and some lie between.", "The hybrid's gaps of these glasses can miss those of real films by about 2 eV either way. Silica's is 9.9 eV against a measured 8.9 (Afanas'ev and Stesmans, 2000)."], "this_stack": {"electron_barrier_ev": 0.497, "hole_barrier_ev": 3.231, "r2scan_gap_at_one_k_point_ev": 0.525}, "mean_of_all_stacks": {"electron_barrier_ev": 0.589, "hole_barrier_ev": 3.138, "percent_with_a_gap": 100.0}, "partly_crystallised": false, "strongest_bragg_peak_of_the_cations": 0.241, "mean_atom_of_the_channel_faces": {"bonds_to_insulator_anions": 2.062, "bonds_to_insulator_cations": 0.25, "bonds_along_the_face": 0.0, "share_with_under_four_bonds": 0.062}, "largest_force_left_ev_angstrom": 0.164, "quench_ps": 14.7, "structure_from_learned_potential": {"lattice_angstrom": [[11.361, 0.0, 0.0], [0.0, 11.361, 0.0], [0.0, 0.0, 33.089]], "sites_fractional": [["Ge", 0.9921, 0.9894, 0.4249], ["Ge", 0.266, 0.2838, 0.4324], ["Ge", 0.98, 0.4717, 0.4528], ["Ge", 0.2877, 0.7658, 0.4282], ["Ge", 0.4943, 0.984, 0.4263], ["Ge", 0.7792, 0.2642, 0.4266], ["Ge", 0.4803, 0.49, 0.427], ["Ge", 0.78, 0.7783, 0.4296], ["Ge", 0.118, 0.392, 0.3925], ["Ge", 0.3742, 0.1329, 0.3896], ["Ge", 0.1377, 0.8723, 0.3875], ["Ge", 0.3796, 0.6281, 0.3822], ["Ge", 0.6322, 0.3799, 0.3882], ["Ge", 0.8883, 0.1335, 0.3825], ["Ge", 0.6385, 0.8805, 0.3848], ["Ge", 0.8882, 0.6167, 0.3951], ["Ge", 0.0131, 0.2612, 0.3436], ["Ge", 0.2533, 0.0055, 0.3448], ["Ge", 0.0028, 0.7459, 0.3468], ["Ge", 0.247, 0.5021, 0.3443], ["Ge", 0.5042, 0.2531, 0.3455], ["Ge", 0.7563, 0.0073, 0.3424], ["Ge", 0.5085, 0.7544, 0.343], ["Ge", 0.7559, 0.5064, 0.3462], ["Ge", 0.125, 0.125, 0.3004], ["Ge", 0.375, 0.375, 0.3004], ["Ge", 0.125, 0.625, 0.3004], ["Ge", 0.375, 0.875, 0.3004], ["Ge", 0.625, 0.125, 0.3004], ["Ge", 0.875, 0.375, 0.3004], ["Ge", 0.625, 0.625, 0.3004], ["Ge", 0.875, 0.875, 0.3004], ["Ge", 0.0, 0.0, 0.2575], ["Ge", 0.25, 0.25, 0.2575], ["Ge", 0.0, 0.5, 0.2575], ["Ge", 0.25, 0.75, 0.2575], ["Ge", 0.5, 0.0, 0.2575], ["Ge", 0.75, 0.25, 0.2575], ["Ge", 0.5, 0.5, 0.2575], ["Ge", 0.75, 0.75, 0.2575], ["Ge", 0.125, 0.375, 0.2146], ["Ge", 0.375, 0.125, 0.2146], ["Ge", 0.125, 0.875, 0.2146], ["Ge", 0.375, 0.625, 0.2146], ["Ge", 0.625, 0.375, 0.2146], ["Ge", 0.875, 0.125, 0.2146], ["Ge", 0.625, 0.875, 0.2146], ["Ge", 0.875, 0.625, 0.2146], ["Ge", 0.0, 0.25, 0.1717], ["Ge", 0.25, 0.0, 0.1717], ["Ge", 0.0, 0.75, 0.1717], ["Ge", 0.25, 0.5, 0.1717], ["Ge", 0.5, 0.25, 0.1717], ["Ge", 0.75, 0.0, 0.1717], ["Ge", 0.5, 0.75, 0.1717], ["Ge", 0.75, 0.5, 0.1717], ["Ge", 0.125, 0.125, 0.1288], ["Ge", 0.375, 0.375, 0.1288], ["Ge", 0.125, 0.625, 0.1288], ["Ge", 0.375, 0.875, 0.1288], ["Ge", 0.625, 0.125, 0.1288], ["Ge", 0.875, 0.375, 0.1288], ["Ge", 0.625, 0.625, 0.1288], ["Ge", 0.875, 0.875, 0.1288], ["Ge", 0.0016, 0.0049, 0.0819], ["Ge", 0.2458, 0.2576, 0.0832], ["Ge", 0.9928, 0.51, 0.0878], ["Ge", 0.2551, 0.7471, 0.0825], ["Ge", 0.5042, 0.0007, 0.0849], ["Ge", 0.7554, 0.2467, 0.0873], ["Ge", 0.4969, 0.4975, 0.0859], ["Ge", 0.7584, 0.7476, 0.0859], ["Ge", 0.1024, 0.3845, 0.0437], ["Ge", 0.4014, 0.1502, 0.0431], ["Ge", 0.1454, 0.8877, 0.0389], ["Ge", 0.376, 0.6105, 0.0386], ["Ge", 0.6409, 0.3863, 0.0475], ["Ge", 0.8623, 0.1235, 0.0385], ["Ge", 0.6263, 0.8633, 0.044], ["Ge", 0.9055, 0.6526, 0.0415], ["Ge", 0.9405, 0.3032, 0.9986], ["Ge", 0.2898, 0.0241, 0.0001], ["Ge", 0.0638, 0.7615, 0.983], ["Ge", 0.2229, 0.5006, 0.9969], ["Ge", 0.5581, 0.2452, 0.9986], ["Ge", 0.7397, 0.972, 0.9905], ["Ge", 0.5306, 0.7113, 0.9995], ["Ge", 0.7594, 0.5275, 0.0099], ["O", 0.2743, 0.7051, 0.7185], ["O", 0.1795, 0.8308, 0.9464], ["O", 0.0475, 0.1398, 0.723], ["Ga", 0.4336, 0.9034, 0.5003], ["O", 0.2372, 0.4865, 0.5439], ["Ga", 0.2062, 0.3225, 0.5289], ["O", 0.4981, 0.7117, 0.8223], ["Hf", 0.1618, 0.2571, 0.9328], ["O", 0.3654, 0.9926, 0.9518], ["Ga", 0.4461, 0.7256, 0.7145], ["Ga", 0.5436, 0.4464, 0.5142], ["O", 0.6946, 0.8451, 0.8357], ["O", 0.8175, 0.679, 0.8965], ["Ga", 0.3524, 0.4801, 0.5863], ["O", 0.5381, 0.0212, 0.4788], ["Ga", 0.8523, 0.6022, 0.6694], ["O", 0.2244, 0.2734, 0.8781], ["N", 0.4056, 0.8598, 0.4458], ["O", 0.4217, 0.2805, 0.6223], ["O", 0.3859, 0.3765, 0.4465], ["O", 0.756, 0.9534, 0.7698], ["Hf", 0.3296, 0.9449, 0.8288], ["O", 0.6329, 0.3212, 0.499], ["O", 0.8408, 0.011, 0.6914], ["O", 0.4368, 0.3807, 0.549], ["O", 0.6862, 0.1287, 0.8248], ["O", 0.9504, 0.8571, 0.6089], ["O", 0.0658, 0.0892, 0.9017], ["O", 0.5145, 0.5528, 0.4741], ["Ga", 0.8113, 0.2119, 0.8478], ["Ga", 0.6383, 0.5754, 0.7347], ["O", 0.7671, 0.7171, 0.5629], ["O", 0.4644, 0.7726, 0.9558], ["O", 0.9784, 0.9842, 0.8017], ["O", 0.8453, 0.4181, 0.5547], ["Ga", 0.579, 0.6285, 0.6327], ["Ga", 0.4391, 0.565, 0.8064], ["O", 0.2237, 0.6705, 0.4632], ["O", 0.393, 0.8352, 0.6739], ["O", 0.9305, 0.7815, 0.7389], ["Ga", 0.0452, 0.9632, 0.6289], ["O", 0.2441, 0.4514, 0.6298], ["O", 0.712, 0.147, 0.4522], ["Ga", 0.0253, 0.4122, 0.7069], ["O", 0.1821, 0.7147, 0.6325], ["O", 0.0302, 0.4677, 0.8513], ["Ga", 0.0087, 0.4507, 0.5526], ["O", 0.6462, 0.5486, 0.5396], ["O", 0.1899, 0.1043, 0.9654], ["Ga", 0.6989, 0.1028, 0.7685], ["O", 0.2454, 0.3871, 0.9608], ["N", 0.6615, 0.627, 0.9809], ["N", 0.4516, 0.6027, 0.5988], ["Hf", 0.7962, 0.8587, 0.7168], ["Ga", 0.1177, 0.5715, 0.6319], ["O", 0.5502, 0.1372, 0.5539], ["Ga", 0.5568, 0.0498, 0.8466], ["Ga", 0.7181, 0.6869, 0.8517], ["O", 0.2701, 0.211, 0.5642], ["Ga", 0.209, 0.9784, 0.9244], ["Ga", 0.67, 0.4359, 0.8125], ["Hf", 0.2809, 0.228, 0.8249], ["O", 0.3745, 0.3177, 0.7775], ["O", 0.7193, 0.9896, 0.5957], ["O", 0.1968, 0.0773, 0.8151], ["Ga", 0.5345, 0.2128, 0.6555], ["O", 0.4473, 0.3042, 0.6946], ["O", 0.8772, 0.0003, 0.9668], ["O", 0.6045, 0.6756, 0.8933], ["O", 0.1988, 0.9285, 0.8721], ["Ga", 0.2463, 0.9173, 0.561], ["O", 0.8895, 0.8856, 0.4434], ["Ga", 0.214, 0.6939, 0.917], ["Ga", 0.9753, 0.1232, 0.7727], ["O", 0.3817, 0.8854, 0.5934], ["Hf", 0.893, 0.6445, 0.7743], ["Ga", 0.5094, 0.3019, 0.7465], ["O", 0.1005, 0.6895, 0.876], ["O", 0.8036, 0.5543, 0.7212], ["N", 0.8713, 0.3525, 0.463], ["Ga", 0.0718, 0.0166, 0.8485], ["Hf", 0.7812, 0.838, 0.6077], ["O", 0.6517, 0.1087, 0.9808], ["Ga", 0.1815, 0.62, 0.5129], ["O", 0.6026, 0.7949, 0.6249], ["O", 0.7176, 0.7391, 0.475], ["O", 0.1451, 0.9405, 0.6742], ["Ga", 0.458, 0.7179, 0.8779], ["O", 0.2488, 0.7452, 0.5466], ["Ga", 0.4004, 0.7331, 0.5716], ["Ga", 0.9947, 0.3626, 0.8136], ["O", 0.0107, 0.5525, 0.6772], ["N", 0.6482, 0.3995, 0.7538], ["O", 0.9988, 0.1225, 0.6333], ["Ga", 0.1384, 0.1813, 0.6007], ["Ga", 0.1326, 0.577, 0.8349], ["O", 0.9648, 0.1995, 0.8252], ["Ga", 0.5903, 0.8211, 0.7889], ["Ga", 0.7063, 0.7167, 0.9358], ["Ga", 0.9131, 0.0418, 0.9162], ["O", 0.9544, 0.7682, 0.9468], ["O", 0.8368, 0.4133, 0.9823], ["O", 0.1469, 0.3169, 0.7933], ["O", 0.3092, 0.9836, 0.5179], ["Ga", 0.7703, 0.3653, 0.6434], ["O", 0.8014, 0.1608, 0.901], ["O", 0.6729, 0.882, 0.9477], ["O", 0.7493, 0.58, 0.8111], ["O", 0.5066, 0.0471, 0.6645], ["O", 0.1481, 0.0138, 0.5888], ["O", 0.427, 0.879, 0.8805], ["O", 0.1536, 0.6213, 0.9671], ["Ga", 0.4621, 0.0123, 0.7199], ["O", 0.5615, 0.6309, 0.6871], ["O", 0.5087, 0.7853, 0.5305], ["N", 0.6831, 0.2347, 0.632], ["O", 0.4824, 0.6016, 0.7534], ["N", 0.7422, 0.5298, 0.6313], ["O", 0.4096, 0.1213, 0.8427], ["O", 0.315, 0.0632, 0.7307], ["N", 0.8859, 0.3215, 0.6851], ["Ga", 0.6292, 0.149, 0.5006], ["O", 0.8009, 0.3609, 0.832], ["Ga", 0.2333, 0.7999, 0.6737], ["O", 0.1904, 0.3961, 0.7116], ["Ga", 0.9184, 0.1504, 0.6817], ["O", 0.9252, 0.9249, 0.8748], ["Ga", 0.8445, 0.8969, 0.8184], ["O", 0.3317, 0.6289, 0.8899], ["O", 0.9463, 0.4216, 0.7608], ["Ga", 0.3021, 0.3315, 0.6645], ["O", 0.7721, 0.1723, 0.5354], ["O", 0.8287, 0.1935, 0.7562], ["Ga", 0.4871, 0.9056, 0.6351], ["O", 0.5619, 0.2853, 0.9466], ["O", 0.0688, 0.6319, 0.7825], ["O", 0.2011, 0.2573, 0.4794], ["O", 0.5029, 0.955, 0.8055], ["O", 0.2642, 0.8246, 0.7957], ["O", 0.5623, 0.1395, 0.7424], ["N", 0.0431, 0.5209, 0.5009], ["Ga", 0.245, 0.418, 0.7646], ["Ga", 0.8041, 0.3555, 0.7371], ["O", 0.8051, 0.7581, 0.6653], ["O", 0.5246, 0.4531, 0.8323], ["O", 0.5258, 0.8651, 0.735], ["O", 0.0006, 0.2824, 0.9498], ["Ga", 0.7956, 0.3217, 0.5131], ["Ga", 0.5036, 0.9168, 0.9306], ["Ga", 0.7764, 0.5538, 0.575], ["Ga", 0.6978, 0.1426, 0.5847], ["Ga", 0.4281, 0.2278, 0.5697], ["Ga", 0.2183, 0.6925, 0.7698], ["O", 0.2097, 0.1977, 0.6554], ["O", 0.0022, 0.553, 0.5943], ["O", 0.701, 0.7313, 0.755], ["O", 0.9026, 0.7456, 0.825], ["Ga", 0.1901, 0.0857, 0.698], ["O", 0.0721, 0.3011, 0.5632], ["Ga", 0.6459, 0.7026, 0.5206], ["N", 0.2724, 0.5526, 0.7992], ["Ga", 0.6539, 0.166, 0.927], ["Ga", 0.956, 0.7573, 0.8888], ["O", 0.5756, 0.0478, 0.9013]]}, "structure_after_r2scan": {"lattice_angstrom": [[11.361, 0.0, 0.0], [0.0, 11.361, 0.0], [0.0, 0.0, 33.089]], "sites_fractional": [["Ge", 0.9818, 0.9842, 0.4461], ["Ge", 0.2595, 0.2832, 0.4314], ["Ge", 0.9534, 0.4654, 0.4502], ["Ge", 0.265, 0.76, 0.4261], ["Ge", 0.4784, 0.9746, 0.4253], ["Ge", 0.7673, 0.2479, 0.4246], ["Ge", 0.4722, 0.4901, 0.4244], ["Ge", 0.7629, 0.7719, 0.4304], ["Ge", 0.1082, 0.3861, 0.3916], ["Ge", 0.3658, 0.1289, 0.3888], ["Ge", 0.1131, 0.8821, 0.39], ["Ge", 0.3687, 0.6272, 0.3802], ["Ge", 0.6254, 0.3743, 0.3867], ["Ge", 0.8948, 0.1134, 0.3864], ["Ge", 0.6311, 0.8799, 0.3843], ["Ge", 0.8741, 0.6153, 0.3939], ["Ge", 0.003, 0.2514, 0.3444], ["Ge", 0.2444, 0.9979, 0.3455], ["Ge", 0.9996, 0.7449, 0.3473], ["Ge", 0.2402, 0.4955, 0.3436], ["Ge", 0.4979, 0.2483, 0.345], ["Ge", 0.7559, 0.0063, 0.3433], ["Ge", 0.5044, 0.752, 0.3429], ["Ge", 0.7504, 0.5014, 0.3454], ["Ge", 0.125, 0.125, 0.3004], ["Ge", 0.375, 0.375, 0.3004], ["Ge", 0.125, 0.625, 0.3004], ["Ge", 0.375, 0.875, 0.3004], ["Ge", 0.625, 0.125, 0.3004], ["Ge", 0.875, 0.375, 0.3004], ["Ge", 0.625, 0.625, 0.3004], ["Ge", 0.875, 0.875, 0.3004], ["Ge", 0.0, 0.0, 0.2575], ["Ge", 0.25, 0.25, 0.2575], ["Ge", 0.0, 0.5, 0.2575], ["Ge", 0.25, 0.75, 0.2575], ["Ge", 0.5, 0.0, 0.2575], ["Ge", 0.75, 0.25, 0.2575], ["Ge", 0.5, 0.5, 0.2575], ["Ge", 0.75, 0.75, 0.2575], ["Ge", 0.125, 0.375, 0.2146], ["Ge", 0.375, 0.125, 0.2146], ["Ge", 0.125, 0.875, 0.2146], ["Ge", 0.375, 0.625, 0.2146], ["Ge", 0.625, 0.375, 0.2146], ["Ge", 0.875, 0.125, 0.2146], ["Ge", 0.625, 0.875, 0.2146], ["Ge", 0.875, 0.625, 0.2146], ["Ge", 0.0, 0.25, 0.1717], ["Ge", 0.25, 0.0, 0.1717], ["Ge", 0.0, 0.75, 0.1717], ["Ge", 0.25, 0.5, 0.1717], ["Ge", 0.5, 0.25, 0.1717], ["Ge", 0.75, 0.0, 0.1717], ["Ge", 0.5, 0.75, 0.1717], ["Ge", 0.75, 0.5, 0.1717], ["Ge", 0.125, 0.125, 0.1288], ["Ge", 0.375, 0.375, 0.1288], ["Ge", 0.125, 0.625, 0.1288], ["Ge", 0.375, 0.875, 0.1288], ["Ge", 0.625, 0.125, 0.1288], ["Ge", 0.875, 0.375, 0.1288], ["Ge", 0.625, 0.625, 0.1288], ["Ge", 0.875, 0.875, 0.1288], ["Ge", 0.9997, 0.0032, 0.0825], ["Ge", 0.2447, 0.2558, 0.0848], ["Ge", 0.9948, 0.5073, 0.0878], ["Ge", 0.2553, 0.745, 0.0819], ["Ge", 0.5023, 0.9984, 0.0839], ["Ge", 0.7532, 0.2459, 0.088], ["Ge", 0.494, 0.497, 0.0853], ["Ge", 0.7564, 0.748, 0.0848], ["Ge", 0.0953, 0.3688, 0.0452], ["Ge", 0.3892, 0.1466, 0.0421], ["Ge", 0.1398, 0.8829, 0.0381], ["Ge", 0.365, 0.5976, 0.0355], ["Ge", 0.6362, 0.3811, 0.0473], ["Ge", 0.8522, 0.1131, 0.0407], ["Ge", 0.617, 0.8545, 0.0409], ["Ge", 0.901, 0.6428, 0.0407], ["Ge", 0.9327, 0.2849, 0.0022], ["Ge", 0.2745, 0.0218, 0.9988], ["Ge", 0.0613, 0.742, 0.9863], ["Ge", 0.2089, 0.4714, 0.9949], ["Ge", 0.5469, 0.2401, 0.9994], ["Ge", 0.7331, 0.9727, 0.9914], ["Ge", 0.5255, 0.6923, 0.9975], ["Ge", 0.758, 0.5157, 0.0086], ["O", 0.2339, 0.7049, 0.7151], ["O", 0.1852, 0.7936, 0.9469], ["O", 0.9996, 0.1322, 0.7196], ["Ga", 0.4018, 0.8948, 0.4982], ["O", 0.1979, 0.4801, 0.5434], ["Ga", 0.1727, 0.3174, 0.5272], ["O", 0.4418, 0.7221, 0.8249], ["Hf", 0.1414, 0.2284, 0.9272], ["O", 0.3766, 0.9536, 0.9641], ["Ga", 0.4044, 0.7279, 0.7122], ["Ga", 0.5046, 0.4293, 0.5104], ["O", 0.6608, 0.8436, 0.8328], ["O", 0.8065, 0.6854, 0.8951], ["Ga", 0.3146, 0.4662, 0.5853], ["O", 0.5122, 0.0114, 0.4787], ["Ga", 0.8084, 0.5975, 0.6654], ["O", 0.1953, 0.2807, 0.8734], ["N", 0.3866, 0.852, 0.443], ["O", 0.3776, 0.2867, 0.6175], ["O", 0.3791, 0.378, 0.4459], ["O", 0.7236, 0.9539, 0.7649], ["Hf", 0.2912, 0.9352, 0.8272], ["O", 0.6018, 0.3108, 0.4956], ["O", 0.7954, 0.0054, 0.6855], ["O", 0.3904, 0.3691, 0.5431], ["O", 0.6454, 0.1228, 0.8218], ["O", 0.9005, 0.8567, 0.6032], ["O", 0.0224, 0.1183, 0.8909], ["O", 0.5008, 0.5523, 0.4731], ["Ga", 0.7673, 0.2123, 0.8451], ["Ga", 0.5919, 0.5737, 0.7327], ["O", 0.7205, 0.7051, 0.5594], ["O", 0.4755, 0.7454, 0.9488], ["O", 0.9378, 0.9876, 0.8021], ["O", 0.8082, 0.4129, 0.5524], ["Ga", 0.5355, 0.6199, 0.6308], ["Ga", 0.3897, 0.5745, 0.8072], ["O", 0.211, 0.6599, 0.4622], ["O", 0.3512, 0.8396, 0.6714], ["O", 0.8855, 0.7757, 0.7324], ["Ga", 0.0001, 0.9558, 0.6244], ["O", 0.1994, 0.4476, 0.6283], ["O", 0.6889, 0.1375, 0.4504], ["Ga", 0.9807, 0.4066, 0.7031], ["O", 0.1352, 0.7135, 0.6304], ["O", 0.9751, 0.4746, 0.8441], ["Ga", 0.9719, 0.4472, 0.5499], ["O", 0.599, 0.531, 0.5399], ["O", 0.2006, 0.0716, 0.9513], ["Ga", 0.6524, 0.0974, 0.7657], ["O", 0.2237, 0.3582, 0.9584], ["N", 0.6577, 0.6114, 0.9785], ["N", 0.4062, 0.5937, 0.598], ["Hf", 0.7506, 0.8546, 0.7119], ["Ga", 0.0766, 0.5678, 0.6297], ["O", 0.5117, 0.1334, 0.5512], ["Ga", 0.519, 0.0475, 0.8463], ["Ga", 0.7139, 0.6874, 0.8481], ["O", 0.229, 0.1988, 0.5618], ["Ga", 0.2541, 0.922, 0.9224], ["Ga", 0.6211, 0.4379, 0.8105], ["Hf", 0.2448, 0.2221, 0.8219], ["O", 0.333, 0.3138, 0.774], ["O", 0.6616, 0.9796, 0.5934], ["O", 0.1633, 0.0676, 0.8136], ["Ga", 0.4876, 0.2122, 0.651], ["O", 0.4017, 0.2998, 0.691], ["O", 0.8639, 0.0043, 0.9643], ["O", 0.5935, 0.6672, 0.8873], ["O", 0.1716, 0.9271, 0.8738], ["Ga", 0.2058, 0.9082, 0.557], ["O", 0.8713, 0.8712, 0.4473], ["Ga", 0.1896, 0.6554, 0.9166], ["Ga", 0.9252, 0.1192, 0.7692], ["O", 0.3415, 0.8764, 0.5895], ["Hf", 0.85, 0.6377, 0.7677], ["Ga", 0.4664, 0.2973, 0.7428], ["O", 0.075, 0.679, 0.8761], ["O", 0.7559, 0.5512, 0.717], ["N", 0.8467, 0.3446, 0.4619], ["Ga", 0.0416, 0.0089, 0.849], ["Hf", 0.733, 0.8284, 0.6023], ["O", 0.6341, 0.1018, 0.9801], ["Ga", 0.1477, 0.6128, 0.5099], ["O", 0.558, 0.7859, 0.6236], ["O", 0.6877, 0.7294, 0.4733], ["O", 0.099, 0.9365, 0.6704], ["Ga", 0.4386, 0.7064, 0.8831], ["O", 0.2064, 0.7365, 0.5448], ["Ga", 0.3596, 0.7223, 0.5685], ["Ga", 0.9582, 0.3614, 0.8082], ["O", 0.9663, 0.5479, 0.6745], ["N", 0.6023, 0.3978, 0.7506], ["O", 0.9558, 0.1166, 0.6291], ["Ga", 0.0954, 0.1725, 0.5968], ["Ga", 0.0854, 0.5786, 0.8304], ["O", 0.9124, 0.2076, 0.8177], ["Ga", 0.5468, 0.8118, 0.7889], ["Ga", 0.6866, 0.7057, 0.9329], ["Ga", 0.8923, 0.0515, 0.9143], ["O", 0.9497, 0.7653, 0.9516], ["O", 0.8368, 0.3983, 0.983], ["O", 0.1079, 0.3124, 0.7906], ["O", 0.2723, 0.9711, 0.5136], ["Ga", 0.7269, 0.3602, 0.6402], ["O", 0.7679, 0.1546, 0.8975], ["O", 0.6675, 0.8765, 0.9463], ["O", 0.7093, 0.5767, 0.8061], ["O", 0.46, 0.0467, 0.6597], ["O", 0.1065, 0.0042, 0.585], ["O", 0.387, 0.8722, 0.8881], ["O", 0.1298, 0.5897, 0.9666], ["Ga", 0.4154, 0.0082, 0.7149], ["O", 0.5112, 0.6232, 0.6854], ["O", 0.4675, 0.7684, 0.527], ["N", 0.6385, 0.2305, 0.629], ["O", 0.443, 0.616, 0.7549], ["N", 0.6967, 0.5229, 0.6288], ["O", 0.3717, 0.1158, 0.8423], ["O", 0.2693, 0.0599, 0.7262], ["N", 0.8423, 0.3162, 0.6814], ["Ga", 0.601, 0.1399, 0.4981], ["O", 0.7397, 0.361, 0.8346], ["Ga", 0.1921, 0.7996, 0.6704], ["O", 0.146, 0.3906, 0.7092], ["Ga", 0.8731, 0.145, 0.6775], ["O", 0.913, 0.9188, 0.8767], ["Ga", 0.8066, 0.895, 0.8125], ["O", 0.3151, 0.6082, 0.8895], ["O", 0.9015, 0.4193, 0.7563], ["Ga", 0.2537, 0.3276, 0.6627], ["O", 0.737, 0.1649, 0.5346], ["O", 0.7792, 0.1893, 0.7508], ["Ga", 0.4466, 0.9026, 0.6306], ["O", 0.541, 0.2797, 0.9476], ["O", 0.0253, 0.6332, 0.7777], ["O", 0.1884, 0.257, 0.4774], ["O", 0.4648, 0.9477, 0.8068], ["O", 0.2156, 0.8244, 0.7928], ["O", 0.5156, 0.1341, 0.7398], ["N", 0.0095, 0.5184, 0.4987], ["Ga", 0.2041, 0.4151, 0.7622], ["Ga", 0.7578, 0.3514, 0.7335], ["O", 0.7614, 0.7524, 0.6604], ["O", 0.4751, 0.4571, 0.8289], ["O", 0.4816, 0.8665, 0.7338], ["O", 0.991, 0.2446, 0.9551], ["Ga", 0.764, 0.3137, 0.5108], ["Ga", 0.507, 0.9054, 0.9334], ["Ga", 0.7319, 0.5458, 0.5723], ["Ga", 0.6557, 0.1342, 0.5827], ["Ga", 0.3866, 0.2189, 0.566], ["Ga", 0.1745, 0.6926, 0.7658], ["O", 0.1662, 0.1922, 0.652], ["O", 0.9623, 0.5466, 0.5922], ["O", 0.6571, 0.7315, 0.7516], ["O", 0.8573, 0.7425, 0.8174], ["Ga", 0.1427, 0.0808, 0.6945], ["O", 0.0338, 0.2949, 0.5593], ["Ga", 0.5946, 0.6742, 0.5119], ["N", 0.2265, 0.5529, 0.7959], ["Ga", 0.6275, 0.1592, 0.9264], ["Ga", 0.9453, 0.7649, 0.8962], ["O", 0.5454, 0.0414, 0.9008]]}, "definitions": "The barrier for holes is the channel's valence edge less the insulator's, and that for electrons is the insulator's conduction edge less the channel's. By our own rule, the glass's valence edge passes over one filled level for every 20 anions, which in oxides usually puts it 0.2 to 0.7 eV under the highest, and with nitrogen can put it further. Its conduction edge passes over up to as many empty levels that are spread over fewer than ten atoms.", "run_times": ["r²SCAN and HSE06 on the channel's crystal in our DFT code (8 atoms): 44 s on 16 vCPUs (Intel Xeon).", "melt, quench and vibrations of the glass with PET-MAD, 6 runs (124 atoms): 2,053 to 2,212 s each on 4 vCPUs (AMD EPYC).", "r²SCAN relaxation of the glass in our DFT code, 6 runs (124 atoms): 261 to 579 s each on 16 vCPUs (AMD EPYC, Intel Xeon).", "levels of the glass in our DFT code, once with HSE06 and twice with dielectric-dependent PBE0, 6 runs (124 atoms): 468 to 826 s each on 16 vCPUs (AMD EPYC, Intel Xeon).", "melt and quench of the insulator on the channel with PET-MAD, 10 runs (252 atoms): 632 to 1,482 s each on 16 vCPUs (AMD EPYC, Intel Xeon).", "r²SCAN relaxation of the stack in our DFT code, 10 runs (252 atoms): 307 to 1,088 s each on 16 vCPUs (AMD EPYC, Intel Xeon)."]}